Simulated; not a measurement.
{"formula": "NbRh3", "space_group": "Pm-3m", "property": "the elastic constants, and the bulk, shear and Young's moduli", "method": {"name": "small strains, starting from the crystal as relaxed in optB88-vdW", "program": "VASP 6.6.1", "run_in": "optB88-vdW", "as_run": ["VASP strained the relaxed crystal, in optB88-vdW."], "in_general": "The cell is strained slightly along each independent direction, its atoms are relaxed, and the elastic constants are read from the stresses, in the ground state's own method and magnetic order. The moduli are Hill's means for a dense polycrystal at 0 K. They say how a perfect crystal gives at first, and nothing of when it yields or breaks. Our DFT code, VASP or ABINIT gives the forces and stresses, and our own scripts fit the constants to them. Outside our DFT code they also relax the atoms, and they correct VASP's stress for its cutoff."}, "notes": ["VASP strained the relaxed crystal, in optB88-vdW."], "structure": {"cell": {"a": 3.893}, "sites": [["Nb", "1a", 0, 0, 0], ["Rh", "3c", 0, 0.5, 0.5]], "relaxed_in": "optB88-vdW", "starting_structure": "a measured one from the Crystallography Open Database"}, "values": {"bulk_modulus_in_GPa": 255, "shear_modulus_in_GPa": 146, "Young's_modulus_in_GPa": 367}, "notes_on_the_results": {"notes": ["Elastic constants in GPa (atoms relaxed under strains of about 2%): C₁₁ = 401, C₁₂ = 182, C₄₄ = 176.", "A polycrystal, by Hill's mean: bulk modulus 255 GPa, shear modulus 146 GPa, Young's modulus 367 GPa, Poisson's ratio 0.26."]}, "run_times": {"this_calculation": ["The learned potential PET-OMat, finite-difference Hessian to precondition DFT's relaxation, 2 runs (4 atoms): 1 s each on 4 vCPUs (AMD EPYC).", "VASP, optB88-vdW relaxation in a fixed cell for the elastic constants, 2 runs (4 atoms, 19×19×19 k-mesh, 1 step): 5.2 to 6.3 min each on 16 vCPUs.", "Together these used 3.1 vCPU-hours."]}}